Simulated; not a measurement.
{"formula": "NiIr4In5", "space_group": "P4/mmm", "property": "Mössbauer parameters", "of": {"nucleus": "193Ir"}, "method": {"name": "r²SCAN", "program": "dft", "known_error": "These runs use's own PAW data, which differ from the ground state's."}, "notes": ["Spin–orbit coupling is left out, which can move the gradients at and beside Ir and In. In our tests it moved some heavy elements' by next to nothing, and Bi's in Bi₂Se₃ by over half."], "values": {"sites": {"Ir1": {"isomer_shift_mm_per_s": -1.38, "quadrupole_splitting_mm_per_s": 1.56, "Vzz_1e21_V_per_m2": 10.1, "asymmetry": 0, "Vzz_axis": "along c"}, "Ir2": {"isomer_shift_mm_per_s": -1.41, "quadrupole_splitting_mm_per_s": 1.98, "Vzz_1e21_V_per_m2": 12.8, "asymmetry": 0, "Vzz_axis": "along c"}}, "mean_isomer_shift_mm_per_s": -1.39}, "structure": {"cell": {"a": 3.078, "c": 17.364}, "sites": [["Ni", "1a", 0, 0, 0], ["Ir", "2g", 0, 0, 0.1934], ["Ir", "2g", 0, 0, 0.3979], ["In", "1d", 0.5, 0.5, 0.5], ["In", "2h", 0.5, 0.5, 0.0933], ["In", "2h", 0.5, 0.5, 0.2964]], "relaxed_in": "r²SCAN", "starting_structure": "a guess, made by putting other elements into a known structure and scaling its cell"}, "ground_state": {"method": "r²SCAN", "program": "dft", "energy_above_hull_meV_per_atom": 77, "magnetic_order": "none"}, "notes_on_the_results": {"notes": ["The parameters are for atoms at rest. Velocities are for the γ ray of 73 keV. The splitting has the sign of eQVzz, for the ground level's tabulated quadrupole moment Q of +751 mb (Stone, IAEA, INDC(NDS)-0833, 2021). A site's number counts its element's sites in the structure's order.", "By Löwdin's projections in the DFT code, Ir1's d orbitals hold 8.24 electrons, and dxy + dx²−y² − (dxz + dyz)/2 − dz² is −0.09, with z along the axis of Vzz; Ir2's d orbitals hold 8.26 electrons, and dxy + dx²−y² − (dxz + dyz)/2 − dz² is −0.08, with z along the axis of Vzz. These counts move charge from anions to cations, so they compare only between sites with like neighbours, and to about 0.03 electron. A positive imbalance makes Vzz more positive, but uneven p orbitals, which aren't counted, often outweigh it.", "The isomer shift is against Ir metal, from the density at the nucleus by a straight line that is fitted to the measured shifts of 7 sites. So few sites make the known error itself unsure, and five of them are complex ions, which we calculated in salts of our own choice."]}, "run_times": {"this_property": ["r²SCAN single point with electric field gradients (10 atoms, 2,352 k-points): 58 s on 4 vCPUs (Intel Xeon).", "r²SCAN single point with electric field gradients on a coarser k-mesh as a check (10 atoms, 1,156 k-points): 41 s on 4 vCPUs (Intel Xeon).", "r²SCAN single point (10 atoms, 512 k-points): 33 s on 4 vCPUs (AMD EPYC).", "Together these used 8.8 vCPU-minutes."]}}